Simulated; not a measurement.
{"formula": "TiVGa", "space_group": "P4/nmm", "property": "plasma frequency and Fermi velocity", "method": {"name": "r²SCAN", "program": "The DFT code and BoltzTraP2 26.3.1", "known_error": "In our tests on 28 metals, its plasma frequencies missed the measured ones by 13% in the median and were mostly too high, most of all in the magnets Fe and FeSn, at 1.7 and 2.6 times the measured."}, "notes": ["BoltzTraP2 interpolated the bands from 216 irreducible k-points. The sums over the Fermi surface are at 300 K, without spin–orbit coupling. The plasma frequency is Drude's, unscreened. All electrons are taken to have one mean free path λ, which isn't calculated. Correlations that make electrons heavier are left out."], "values": {"plasma_frequency_eV": 3.56, "rms_fermi_velocity_1e5_m_per_s": 3.36, "resistivity_times_mean_free_path_1e-16_ohm_m2": 13.6, "lowest_plasma_frequency_eV": 1.94, "highest_plasma_frequency_eV": 4.14, "resistivity_times_mean_free_path_along_best_axis_1e-16_ohm_m2": 10.2, "resistivity_times_mean_free_path_along_worst_axis_1e-16_ohm_m2": 41.6}, "structure": {"origin_choice": 2, "cell": {"a": 3.124, "c": 9.182}, "sites": [["Ti", "2c", 0.25, 0.25, 0.0934], ["V", "2c", 0.25, 0.25, 0.4327], ["Ga", "2c", 0.25, 0.25, 0.726]], "relaxed_in": "r²SCAN", "starting_structure": "a calculated one from the Alexandria database"}, "ground_state": {"method": "r²SCAN", "program": "dft", "energy_above_hull_meV_per_atom": 99, "magnetic_order": "none"}, "notes_on_the_results": {"notes": ["The plasma frequency is 4.14 eV in the ab plane and 1.94 along c, with a root mean square of 3.56. On their own k-mesh, these sums have 0.64 states per eV and atom at the Fermi level.", "The resistivity times λ is 10.2 × 10⁻¹⁶ Ω m² in the ab plane and 41.6 along c, with a harmonic mean of 13.6."]}, "run_times": {"this_property": ["r²SCAN single point with band energies, 3 runs (6 atoms, 486 k-points): from 10 s (bands at 98 k-points) to 15 s (bands at 320 k-points) on 4 vCPUs (AMD EPYC), summing to 39 s.", "BoltzTraP2, band interpolation and Boltzmann transport, 2 runs (6 atoms, 7 bands): 5 s (98 irreducible k-points) and 5 s (216 irreducible k-points) on 4 vCPUs (AMD EPYC).", "Together these used 3.3 vCPU-minutes."]}}